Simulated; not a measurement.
{"formula": "Fr3H2I", "space_group": "P-3m1", "property": "refractive index and optical absorption", "method": {"name": "r²SCAN+rVV10 by independent particles, moved to HSE06's gap, without excitons, local fields, phonons or spin–orbit coupling", "program": "dft", "known_error": "In our tests on 54 crystals with direct gaps over 1.2 eV, it missed the refractive index measured below the gap by 3% on average, while Abbe numbers were about a quarter too high, and absorption near the edge was often only half the measured."}, "notes": ["If p, d or f levels of I form a band edge, spin–orbit coupling mixes them, which can shrink the spread between polarisations.", "The onsets share the error of HSE06's gap. In our tests on 150 semiconductors to which it gave 1 to 4 eV, HSE06 missed the measured gap by 0.3 eV on average, and was up to about 1 eV too narrow in ionic ones.", "The remaining notes are on the crystal's structure and ground state.", "Nearly all the compounds of Fr from which the hull is built are copies of like elements' compounds, so a missing competing phase is likelier than usual.", "The gap in r²SCAN+rVV10 is typically 20 to 30% too narrow, by our tests."], "caution": "Some of these results are doubtful; see the notes after them.", "structure": {"cell": {"a": 4.837, "c": 12.076}, "sites": [["Fr", "1a", 0, 0, 0], ["Fr", "2d", "1/3", "2/3", 0.2836], ["H", "2d", "1/3", "2/3", 0.8578], ["I", "1b", 0, 0, 0.5]], "relaxed_in": "r²SCAN+rVV10", "starting_structure": "a guess, made by putting other elements into another crystal's structure, with its cell estimated from like compounds, by learned potentials and a fit to DFT's volumes"}, "values": {"refractive_index_at_long_wavelengths": 1.78, "electronic_permittivity": 3.16, "refractive_index_at_589_nm": 1.84, "refractive_index_at_589_nm_by_polarisation": {"across c": 1.83, "along c": 1.86}, "birefringence_at_long_wavelengths": 0.024, "birefringence_at_589_nm": 0.03, "abbe_number": 17, "onset_of_direct_absorption_at_1_per_μm_eV": 3.42, "onset_above_band_gap_eV": 0.16, "onset_of_direct_absorption_at_10_per_μm_eV": 3.91, "direct_absorption_at_589_nm_per_μm": 0, "efficiency_of_an_ideal_solar_cell_0.5_μm_thick_by_direct_absorption_percent": 1.7}, "ground_state": {"method": "r²SCAN+rVV10", "program": "dft", "energy_above_hull_meV_per_atom": 44, "magnetic_order": "none"}, "notes_on_the_results": {"notes": ["Every transition is moved up by 0.64 eV, which makes the least direct gap 3.34 eV, as in HSE06. The band gap in HSE06 is 3.26 eV, and without phonons nothing is absorbed between the two.", "The transition across r²SCAN+rVV10's least direct gap, at Γ, is allowed: its Kane energy 2|p|²/m is 1.37 eV, as a mean over polarisations (0.00 across c and 4.1 along c).", "Some polarisation reaches 1 per μm at 3.35 eV, and at 3.49 eV all of them do, a spread of 0.14 eV. By axis, it is first reached at 3.49 eV across c and 3.35 eV along c.", "Up to 10 eV, the mean ε₂, smoothed by 0.1 eV, has peaks of 1.6 at 4.5 eV, 3.0 at 6.3 eV, 3.0 at 7.2 eV and 2.6 at 8.4 eV.", "Spin–orbit coupling, which is left out, narrows the least direct gap by 0.06 eV, and may move the onsets by as much."]}, "run_times": {"this_property": ["HSE06 single point with band energies (6 atoms, 50 k-points, bands at 4 k-points): 30 s on 16 vCPUs (Intel Xeon).", "r²SCAN+rVV10 single point with independent-particle optics, 2 runs (6 atoms, 72 k-points): 50 s (1 k-point for the optics, 17 empty bands) and 6.5 min (42 empty bands, k·p interpolation between the k-points) on 4 vCPUs (Intel Xeon).", "Together these used 37 vCPU-minutes."]}}